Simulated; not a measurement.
{"series": "Permittivity and gap: perovskite ATiO₃ with 1 Ca for A in 8 formula units, stress-free", "what_changes": "A", "about": "These values are gathered from the members' own records, and the series may have further members that aren't given here. A pair of members is compared in the methods that have both. The methods disagree on it if two put it in opposite orders, each by more than any stated margin, and it's otherwise too close to tell if one is within that margin. Signs are counted likewise. A percentage is null where the mean size is within the margin. Agreement between methods doesn't show that they're right.", "quantities": [{"quantity": "1000 over the mean static permittivity", "methods_and_checks": [{"for": ["Ba"], "about": "DFT in VASP at 0 K, in small ordered cells, from structures that the learned potential PET-MAD proposed. Each functional has its own relaxations. A ferroelectric cell's permittivity is that of one frozen domain. So a dopant or strain that makes it more polar can lower it here, and yet raise it at room temperature, by bringing the Curie point nearer. No such permittivity has a check against measurements. Of the checks against measurements that bear on such cells, r²SCAN+rVV10 passed 2 and missed 3, as the members' records say. It missed the check of changes with doping and alloying. A doped cell is one arrangement in one shape of cell, either of which can decide the sign of a change."}, {"for": ["Sr"], "about": "DFT in VASP at 0 K, in small ordered cells, from structures that the learned potential PET-MAD proposed. Each functional has its own relaxations. A ferroelectric cell's permittivity is that of one frozen domain. So a dopant or strain that makes it more polar can lower it here, and yet raise it at room temperature, by bringing the Curie point nearer. No such permittivity has a check against measurements. Of the checks against measurements that bear on such cells, r²SCAN+rVV10 passed 2 and missed 3, as the members' records say. It missed the check of changes with doping and alloying. A doped cell is one arrangement in one shape of cell, either of which can decide the sign of a change. Undoped SrTiO₃ is slightly ferroelectric here in r²SCAN+rVV10 and PBEsol, but not in the LDA, so a change that undoes this can raise its permittivity. The real crystal isn't polar even when cold, because of its ions' quantum motion, which is left out here."}], "members": [{"member": "Ba", "note": "By formal charges, its ions' shifts give a polarisation in µC/cm² of 24.4 in r²SCAN+rVV10, 25.1 in PBEsol and 20.5 in the LDA. Its own record lists a doubt.", "r²SCAN+rVV10": 14.7, "PBEsol": 10.7, "LDA": 3.8}, {"member": "Sr", "note": "By formal charges, its ions' shifts give a polarisation in µC/cm² of 8.8 in r²SCAN+rVV10, 12.3 in PBEsol and 0 in the LDA. Its own record lists a doubt.", "r²SCAN+rVV10": 1.8, "PBEsol": 2.4, "LDA": 1.3}], "agreement": {"margin": 0.3, "all methods": {"on_each_member's_sign": {"agree": 2, "disagree": 0}, "on_each_pair's_order": {"agree": 1, "disagree": 0}}, "PBEsol against r²SCAN+rVV10": {"on_each_member's_sign": {"agree": 2, "disagree": 0}, "on_each_pair's_order": {"agree": 1, "disagree": 0}, "mean_difference": -1.7, "mean_absolute_difference_as_percent_of_the_mean_size": 27.9, "mean_absolute_difference_in_changes_between_members_as_percent_of_their_mean_size": 35.7}, "LDA against r²SCAN+rVV10": {"on_each_member's_sign": {"agree": 2, "disagree": 0}, "on_each_pair's_order": {"agree": 1, "disagree": 0}, "mean_difference": -5.7, "mean_absolute_difference_as_percent_of_the_mean_size": 69.1, "mean_absolute_difference_in_changes_between_members_as_percent_of_their_mean_size": 80.6}}}, {"quantity": "the permittivity between fields of ±1 MV/cm along the most polarisable axis", "methods_and_checks": ["DFT in VASP at 0 K, in small ordered cells, from structures that the learned potential PET-MAD proposed. Each functional has its own relaxations. Of the checks against measurements that bear on such cells, r²SCAN+rVV10 passed none and missed 1, as the members' records say. A doped cell is one arrangement in one shape of cell, either of which can decide the sign of a change."], "members": [{"member": "Ba", "note": "The field switches it in every functional. Its own record lists a doubt.", "r²SCAN+rVV10": 304.0, "PBEsol": 260.0, "LDA": 237.0}, {"member": "Sr", "note": "The field switches it in PBEsol. Its own record lists a doubt.", "r²SCAN+rVV10": 223.0, "PBEsol": 231.0, "LDA": 184.0}], "agreement": {"margin": 7.1, "all methods": {"on_each_member's_sign": {"agree": 2, "disagree": 0}, "on_each_pair's_order": {"agree": 1, "disagree": 0}}, "PBEsol against r²SCAN+rVV10": {"on_each_member's_sign": {"agree": 2, "disagree": 0}, "on_each_pair's_order": {"agree": 1, "disagree": 0}, "mean_difference": -18.0, "mean_absolute_difference_as_percent_of_the_mean_size": 9.9, "mean_absolute_difference_in_changes_between_members_as_percent_of_their_mean_size": 64.2}, "LDA against r²SCAN+rVV10": {"on_each_member's_sign": {"agree": 2, "disagree": 0}, "on_each_pair's_order": {"agree": 1, "disagree": 0}, "mean_difference": -53.0, "mean_absolute_difference_as_percent_of_the_mean_size": 20.1, "mean_absolute_difference_in_changes_between_members_as_percent_of_their_mean_size": 34.6}}}, {"quantity": "the gap, in eV", "methods_and_checks": ["DFT in VASP at 0 K, in small ordered cells, from structures that the learned potential PET-MAD proposed. Each functional has its own relaxations, but for the hybrids and any G₀W₀, which are on the r²SCAN+rVV10 structures. Of the checks against measurements that bear on such cells, HSE06 passed 1 and missed none, as the members' records say. A doped cell is one arrangement in one shape of cell, either of which can decide the sign of a change."], "members": [{"member": "Ba", "note": "Its own record lists a doubt.", "r²SCAN+rVV10": 2.71, "PBEsol": 2.09, "LDA": 1.9, "HSE06": 3.83, "dielectric-dependent hybrid": 3.83}, {"member": "Sr", "note": "Its own record lists a doubt.", "r²SCAN+rVV10": 2.44, "PBEsol": 2.1, "LDA": 2.06, "HSE06": 3.55, "dielectric-dependent hybrid": 3.48}], "agreement": {"margin": 0.02, "all methods": {"on_each_member's_sign": {"agree": 2, "disagree": 0}, "on_each_pair's_order": {"agree": 0, "disagree": 1}}, "PBEsol against r²SCAN+rVV10": {"on_each_member's_sign": {"agree": 2, "disagree": 0}, "on_each_pair's_order": {"agree": 0, "disagree": 0, "too_close_to_tell": 1}, "mean_difference": -0.48, "mean_absolute_difference_as_percent_of_the_mean_size": 18.6, "mean_absolute_difference_in_changes_between_members_as_percent_of_their_mean_size": 103.7}, "LDA against r²SCAN+rVV10": {"on_each_member's_sign": {"agree": 2, "disagree": 0}, "on_each_pair's_order": {"agree": 0, "disagree": 1}, "mean_difference": -0.595, "mean_absolute_difference_as_percent_of_the_mean_size": 23.1, "mean_absolute_difference_in_changes_between_members_as_percent_of_their_mean_size": 159.3}, "HSE06 against r²SCAN+rVV10": {"on_each_member's_sign": {"agree": 2, "disagree": 0}, "on_each_pair's_order": {"agree": 1, "disagree": 0}, "mean_difference": 1.11, "mean_absolute_difference_as_percent_of_the_mean_size": 43.3, "mean_absolute_difference_in_changes_between_members_as_percent_of_their_mean_size": 3.7}, "dielectric-dependent hybrid against r²SCAN+rVV10": {"on_each_member's_sign": {"agree": 2, "disagree": 0}, "on_each_pair's_order": {"agree": 1, "disagree": 0}, "mean_difference": 1.08, "mean_absolute_difference_as_percent_of_the_mean_size": 41.9, "mean_absolute_difference_in_changes_between_members_as_percent_of_their_mean_size": 29.6}}}]}